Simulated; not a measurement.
{"formula": "CdZrF6", "space_group": "Fm-3m", "property": "refractive index and optical absorption", "method": {"name": "r²SCAN by independent particles, moved to HSE06's gap, without excitons, local fields, phonons or spin–orbit coupling", "program": "dft", "known_error": "In our tests on 54 crystals with direct gaps over 1.2 eV, it missed the refractive index measured below the gap by 3% on average, while Abbe numbers were about a quarter too high, and absorption near the edge was often only half the measured."}, "notes": ["The onsets rest on HSE06's gap, which is too narrow in such halides, and leave out excitons, which lower a real edge and so take back part of that error. In our tests on five, that gap lay from 1.5 eV under the measured edge of absorption to 0.3 above it.", "The remaining notes are on the crystal's structure and ground state.", "The gap of a halide in r²SCAN is typically 25 to 35% too narrow, by our tests."], "values": {"refractive_index_at_long_wavelengths": 1.41, "electronic_permittivity": 2.0, "refractive_index_at_589_nm": 1.42, "abbe_number": 73, "onset_of_direct_absorption_at_1_per_μm_eV": 8.87, "onset_above_band_gap_eV": 0.67, "onset_of_direct_absorption_at_10_per_μm_eV": 8.96, "direct_absorption_at_589_nm_per_μm": 0, "efficiency_of_an_ideal_solar_cell_0.5_μm_thick_by_direct_absorption_percent": 0.0}, "structure": {"cell": {"a": 8.463}, "sites": [["Cd", "4a", 0, 0, 0], ["Zr", "4b", 0.5, 0.5, 0.5], ["F", "24e", 0.2621, 0, 0]], "relaxed_in": "r²SCAN", "starting_structure": "a calculated one from the Open Quantum Materials Database"}, "ground_state": {"method": "r²SCAN", "program": "dft", "energy_above_hull_meV_per_atom": 37, "magnetic_order": "none"}, "notes_on_the_results": {"notes": ["Every transition is moved up by 1.40 eV, which makes the least direct gap 8.60 eV, as in HSE06. The band gap in HSE06 is 8.20 eV, and without phonons nothing is absorbed between the two.", "The transition across r²SCAN's least direct gap, at Γ, is forbidden or nearly so: its Kane energy 2|p|²/m is under 0.01 eV. The first transition at that point whose mean Kane energy is 1 eV or more lies 0.56 eV higher.", "Up to 16 eV, the mean ε₂, smoothed, has 5 peaks, of which the lowest in energy and the most prominent are 7.0 at 9.8 eV, 1.1 at 10.8 eV, 2.3 at 12.4 eV and 1.1 at 15.1 eV."]}, "run_times": {"this_property": ["HSE06 single point with band energies (8 atoms, 4×4×4 k-mesh, bands at 3 k-points): 17 s on 16 vCPUs (AMD EPYC).", "r²SCAN single point with independent-particle optics, 2 runs (8 atoms, 5×5×5 k-mesh): 7 s (1 k-point for the optics, 27 empty bands) and 45 s (40 empty bands) on 4 vCPUs (AMD EPYC).", "Together these used 8.0 vCPU-minutes."]}}